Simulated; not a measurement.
{"formula": "Ag3TcBr7", "space_group": "Cm", "property": "magnetic ground state among collinear orders", "method": {"name": "r²SCAN+rVV10", "program": "dft", "known_error": "On insulators without a U in our tests, it told rightly whether a magnet has a net moment or is an antiferromagnet in 124 of 135, missed measured ordered moments by 0.4 μB on average, and gave an order to 9 of 22 that really have none. Its competing phases and elements may have used any of our builds. Put on one zero, their energies agreed within 0.13 meV per atom in nine of ten, but about one magnetic run in fifty ended in another state."}, "notes": ["The moments are spins alone, and a site's is that within a sphere whose radius is about 0.4 of its atom's shortest bond. That holds only a third to three quarters of a 4d or 5d ion's spin.", "A label such as Br3 counts that element's sites, in the structure's order.", "Without a U, the gap in r²SCAN+rVV10 of a compound with moments on an open d shell can be several times too narrow."], "caution": "Some of these results are doubtful; see the notes after them.", "values": {"magnetic_order": "antiferromagnetic", "kind_of_order_is_decided_in_this_method": true, "net_moment_μB_per_formula_unit": 0.0, "site_moments_μB": {"Tc": [2.08, -2.08], "Br3": [0.04, -0.04], "Br4": [0.04, -0.04]}, "list_of_orders": [{"order": "the ground state's order (spins opposed in all of the Tc–Tc pairs at 6.58 Å and all at 7.00 Å)", "energy_meV_per_magnetic_atom": -14.8}, {"order": "spins opposed in all of the Tc–Tc pairs at 6.58 Å and half at 7.00 Å", "energy_meV_per_magnetic_atom": -10.3}, {"order": "spins opposed in all of the Tc–Tc pairs at 6.58 Å and none at 7.00 Å", "energy_meV_per_magnetic_atom": -7.2}, {"order": "spins opposed in none of the Tc–Tc pairs at 6.58 Å and all at 7.00 Å", "energy_meV_per_magnetic_atom": -6.2}, {"order": "parallel spins", "energy_meV_per_magnetic_atom": 0}]}, "structure": {"cell": {"a": 10.602, "b": 9.144, "c": 6.579, "beta": 103.08}, "sites": [["Ag", "2a", 0, 0, 0], ["Ag", "4b", 0.0124, 0.2233, 0.6249], ["Tc", "2a", 0.6202, 0, 0.2112], ["Br", "2a", 0.1643, 0, 0.7478], ["Br", "2a", 0.4749, 0, 0.4743], ["Br", "2a", 0.7405, 0, 0.928], ["Br", "4b", 0.2558, 0.3024, 0.4117], ["Br", "4b", 0.4671, 0.195, 0.0215]], "relaxed_in": "r²SCAN+rVV10", "starting_structure": "a calculated one from the Alexandria database"}, "ground_state": {"method": "r²SCAN+rVV10", "program": "dft", "energy_above_hull_meV_per_atom": 76}, "notes_on_the_results": {"notes": ["By their coarse meshes of k-points, the list's energies can be several meV off.", "The crystal's relaxation moved far from the starting structure.", "Spins are opposed in all of the Tc–Tc pairs at 6.58 Å and in all at 7.00 Å. With its spins parallel, the net moment is 3.00 μB per formula unit, which counts the spin outside the spheres too.", "This is the lowest state found from 11 collinear starts. The list's distances and energies, per Tc, are from rougher runs with fewer k-points, on the structure relaxed from parallel spins. With the full k-points, and relaxed only where that promised a gain, this state lies 14.8 meV per Tc below parallel spins. Relaxing this order promised next to no gain, so its structure is the one to which the parallel start relaxed. The list leaves out further states, from −4.2 up."]}}